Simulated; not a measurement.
{"formula": "Cu2ZnSiS4", "space_group": "I-42m", "property": "lattice thermal conductivity", "of": {"temperature_K": 300}, "method": {"name": "the phonons' Boltzmann equation with three-phonon, four-phonon and isotope scattering, and wave-like tunnelling between branches, on forces from r²SCAN", "program": "The DFT code, phono3py 4.13 and FourPhonon 1.3, with our own scripts for the force constants", "known_error": "In our test of r²SCAN near 300 K on 44 crystals that are bonded in three dimensions, it lay typically 13% above single crystals' measured values and 50% above polycrystals', and one in ten was off by a factor of 2."}, "notes": ["The crystal is taken as perfectly ordered, and any mixing of its elements on one kind of site, as in a solid solution, would usually lower the conductivity, and greatly if their masses differ widely.", "The conductivity is a mean over directions, for the perfect lattice as it is at 0 K, whether or not that survives to this temperature.", "The force constants were fitted to the forces in 140 randomly displaced supercells, with Born charges found by perturbation theory with r²SCAN.", "The strongest bonds set the cubic forces' share, which says little of a loosely held atom.", "The carriers' medians are weighted by the heat that each mode carries, and that of the free path needn't be the product of the other two. These medians follow whichever modes still carry the heat, so more scattering can raise them.", "Branches are counted from the lowest at each wavevector.", "The phonons' mesh has 1,210 wavevectors, and a listed mode's share of the heat is that of all its equivalent wavevectors together. The modes nearest Γ also stand for the longer waves that the mesh misses, so their shares, and those of the lowest frequencies, depend on the mesh.", "Tunnelling between branches is in the conductivity, and is left out of the shares of the heat and of the medians.", "Wavevectors q are in the reciprocal axes of the conventional cell.", "The remaining notes are on the crystal's structure and ground state.", "r²SCAN puts Cu's and Ag's filled d levels too high, so such a compound's gap is typically 0.6 to 1.1 eV too narrow, and can close."], "values": {"conductivity_W_per_m_K": 7.7, "conductivity_by_axis_W_per_m_K": {"a": 8.0, "b": 8.0, "c": 7.0}, "isotopically_pure_conductivity_W_per_m_K": 7.7, "conductivity_in_100_nm_grains_W_per_m_K": 3.1, "conductivity_by_axis_within_one_100_nm_grain_W_per_m_K": {"a": 3.2, "b": 3.2, "c": 2.7}, "frequency_below_which_heat_is_carried_in_100_nm_grains_cm-1": {"50%": 54, "90%": 98}, "percent_of_heat_by_the_lowest_three_branches_in_100_nm_grains": 87, "lattice_thermal_diffusivity_mm2_per_s": 3.8, "isochoric_heat_capacity_MJ_per_m3_K": 2.03, "heat_carriers": {"median_free_path_nm": 180, "median_speed_km_per_s": 2.9, "median_lifetime_ps": 47, "percent_of_heat_capacity_that_carries_half_the_heat": 0.31}, "frequency_below_which_heat_is_carried_cm-1": {"50%": 39, "90%": 69}, "percent_of_heat_by_frequency_cm-1": {"0 to 20": 7, "20 to 30": 18, "30 to 40": 26, "40 to 50": 17, "50 to 60": 12, "60 to 70": 10, "70 to 80": 4, "80 to 90": 1, "over 90": 5}, "percent_of_heat_by_branch": {"1": 37, "2": 31, "3": 26, "4": 0, "5": 1, "6": 1, "7 to 24": 3}, "modes_that_carry_the_most_heat": [{"branch": 3, "at": "q = (1/11, 0, 0)", "equivalent_wavevectors": 4, "frequency_cm-1": 32, "speed_km_per_s": 5.3, "lifetime_ps": 130, "percent_of_heat": 8.5}, {"branch": 2, "at": "q = (1/11, 0, 0)", "equivalent_wavevectors": 4, "frequency_cm-1": 21, "speed_km_per_s": 3.4, "lifetime_ps": 200, "percent_of_heat": 5.1}, {"branch": 3, "at": "q = (1/11, 0, 1/5)", "equivalent_wavevectors": 8, "frequency_cm-1": 50, "speed_km_per_s": 5.4, "lifetime_ps": 41, "percent_of_heat": 4.8}, {"branch": 1, "at": "q = (1/11, 0, 1/5)", "equivalent_wavevectors": 8, "frequency_cm-1": 21, "speed_km_per_s": 2.3, "lifetime_ps": 180, "percent_of_heat": 4.0}, {"branch": 1, "at": "q = (1/11, 0, 0)", "equivalent_wavevectors": 4, "frequency_cm-1": 19, "speed_km_per_s": 3.3, "lifetime_ps": 160, "percent_of_heat": 3.9}, {"branch": 3, "at": "q = (0, 0, 1/5)", "equivalent_wavevectors": 2, "frequency_cm-1": 34, "speed_km_per_s": 5.2, "lifetime_ps": 110, "percent_of_heat": 3.8}, {"branch": 1, "at": "q = (1/11, 1/11, 0)", "equivalent_wavevectors": 4, "frequency_cm-1": 20, "speed_km_per_s": 2.3, "lifetime_ps": 300, "percent_of_heat": 3.1}, {"branch": 2, "at": "q = (1/11, 0, 1/5)", "equivalent_wavevectors": 8, "frequency_cm-1": 30, "speed_km_per_s": 3.3, "lifetime_ps": 66, "percent_of_heat": 3.0}], "heat_capacity_weighted_anharmonic_linewidth_percent_of_frequency": 2.3, "cubic_forces_at_classical_thermal_displacements_percent_of_harmonic": 20, "four_phonon_percent_of_heat_carrying_phonons_scattering": 13, "tunnelling_percent_of_conductivity": 2}, "structure": {"cell": {"a": 5.225, "c": 10.486}, "sites": [["Cu", "4d", 0, 0.5, 0.25], ["Zn", "2a", 0, 0, 0], ["Si", "2b", 0, 0, 0.5], ["S", "8i", 0.2333, 0.2333, 0.3772]], "relaxed_in": "r²SCAN", "starting_structure": "a calculated one from the Alexandria database"}, "ground_state": {"method": "r²SCAN", "program": "dft", "energy_above_hull_meV_per_atom": 0, "magnetic_order": "none"}, "notes_on_the_results": {"notes": ["The conductivity would be 15% higher without four-phonon scattering, and unchanged in the relaxation-time approximation.", "Our own correction for the longest sound waves, which phono3py's mesh samples poorly, gives 19% of the conductivity.", "The grains' walls are taken to scatter every phonon. The conductivity in grains includes 0.14 W/(m K) of tunnelling, which was calculated again with the walls' scattering added to the modes' widths. The values by axis within one grain include tunnelling.", "By the fitted force constants, the lowest optical mode at Γ is 85 cm⁻¹, moving the atoms mostly perpendicular to c, with 41% of its kinetic energy on Cu, 41% on Zn and 17% on S; and the lowest mode of the waves that double the cell, at q = (1/2, 1/2, 0), is 65 cm⁻¹, moving the atoms mostly perpendicular to c, with 79% of its kinetic energy on Cu and 21% on S. A mode can be low because its atoms are heavy, so these shares needn't show which atom is held most loosely.", "A separate calculation of its harmonic spectrum, by frozen waves, found no imaginary mode at its own wavevectors."]}, "run_times": {"this_property": ["Drawing of randomly displaced supercells: 1 s on 4 vCPUs (AMD EPYC).", "r²SCAN single point, 70 runs: from 8 s (24 atoms, 32 k-points) to 16 s (40 atoms, 16 k-points) on 16 vCPUs (AMD EPYC), summing to 14 min.", "r²SCAN single point, 74 runs: from 17 s (24 atoms, 16 k-points) to 38 s (40 atoms, 2×2×2 k-mesh) on 4 vCPUs (AMD EPYC), summing to 29 min.", "r²SCAN DFPT permittivity and Born charges with their ground state (8 atoms, 5×5×5 k-mesh, further k-points of its own for the field's response): 40 s on 4 vCPUs (AMD EPYC).", "phono3py and FourPhonon, phonon Boltzmann transport with three-phonon scattering and randomly sampled four-phonon processes, after a fit of force constants to given forces (8 atoms, 1,210 three-phonon q-points): 2.5 min on 16 vCPUs (Intel Xeon).", "Together these used 6.3 vCPU-hours."]}}